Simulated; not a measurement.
{"formula": "Cs2PoCl6", "space_group": "Fm-3m", "property": "orbital make-up of the electronic states", "method": {"name": "r²SCAN+rVV10, with Löwdin's projections of the states", "program": "our DFT code", "known_error": "In our tests on 61 crystals, our DFT code and VASP agreed within 0.05 eV on a centre and 1 point on a share nine times in ten, but another choice of orbitals often changes a share by 10 to 60% of itself, and typically moves a centre by 0.1 eV, or by 0.3 for an early metal's d and 0.7 for a metal's p."}, "notes": ["Our DFT code projects the states on free atoms' orbitals, made orthogonal by Löwdin's method, and our own script averages over energy, so counts and shares are approximate.", "A shell's centre is the mean energy of the middle 80% of its filled states, over all its element's atoms, and its marks are the means around their 10% and 90% points. Its count includes its share of the bonds, so a formally empty shell has one too.", "Energies are from the valence-band top, and states are counted down to −17 eV. A shell may have gaps between its marks, so its centre is a mean and needn't be a level. Weight in a distant band can pull a mark far out, and the centre too.", "The shares of the highest filled and the lowest empty state are means over any states that are degenerate with them. Those within 0.3 eV can differ, since a flatter band nearby can outweigh that state.", "The rest of the states lies in shells that aren't named, such as most elements' outer s, or in no orbital, as between the atoms. Most metals' empty p shells aren't projected on, so their neighbours' counts and shares take in part of that weight.", "The empty d shell of Cs isn't projected on, so the other atoms' shares take in part of that weight.", "These states are calculated without spin–orbit coupling, which would split Cs 5p and Po 6p.", "The remaining notes are on the crystal's structure and ground state.", "Nearly all the compounds of Po from which the hull is built are copies of like elements' compounds, so a missing competing phase is likelier than usual.", "Without spin–orbit coupling, the gap in r²SCAN+rVV10 of a compound of Pb, Bi or Po can be far wider than the real one, as it is in PbTe and Bi₂Te₃.", "With spin–orbit coupling a gap in r²SCAN+rVV10 is usually too narrow, so it needn't be nearer the real one than the gap without."], "structure": {"cell": {"a": 10.457}, "sites": [["Cs", "8c", 0.25, 0.25, 0.25], ["Po", "4a", 0, 0, 0], ["Cl", "24e", 0.2493, 0, 0]], "relaxed_in": "r²SCAN+rVV10", "starting_structure": "a calculated one, made by putting other elements into a structure from the Materials Project or the Crystallography Open Database, with its cell estimated from like compounds, by learned potentials and a fit to DFT's volumes"}, "values": {"filled_shells": {"Cs 5p": {"electrons_per_atom": 6.0, "centre_eV": -6.2, "lower_mark_eV": -6.3, "upper_mark_eV": -6.0}, "Po 6p": {"electrons_per_atom": 2.5, "centre_eV": null, "lower_mark_eV": null, "upper_mark_eV": -3.8}, "Cl 3p": {"electrons_per_atom": 5.5, "centre_eV": -1.49, "lower_mark_eV": -3.4, "upper_mark_eV": -0.7}}, "shares_within_0.3_eV_of_the_valence_band_top_percent": {"Cl 3p": 87, "the rest": 12}, "shares_within_0.3_eV_of_the_conduction_band_bottom_percent": {"Po 6p": 56, "Cl 3p": 34, "the rest": 10}, "shares_of_the_highest_filled_state_percent": {"Cl 3p": 88, "the rest": 12}, "shares_of_the_lowest_empty_state_percent": {"Po 6p": 57, "Cl 3p": 32, "the rest": 11}}, "ground_state": {"method": "r²SCAN+rVV10", "program": "our DFT code", "energy_above_hull_meV_per_atom": 0, "magnetic_order": "none"}, "notes_on_the_results": {"notes": ["Part of Po 6p lies far down, among the s bands, which pull its lower mark down to −14.0 eV, and can pull its centre too, which comes out at −5.13 eV, so neither is given as a value.", "The highest energy at which Cs 5p holds most of the states is −6.07 eV, and the next band begins 1.70 eV above that."]}, "run_times": {"this_property": ["Our DFT code, r²SCAN+rVV10 single point with density of states (9 atoms, 4×4×4 k-mesh, 9×9×9 k-mesh for the density of states): 19 s on 16 vCPUs (Intel Xeon)."]}}